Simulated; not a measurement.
{"formula": "Sc4RuGa3", "space_group": "Pmm2", "property": "Mössbauer parameters", "of": {"nucleus": "99Ru"}, "method": {"name": "r²SCAN", "program": "dft", "known_error": "In our tests its isomer shifts missed 11 measured ones by 0.06 mm/s on average, of a range of 1.9."}, "notes": ["The parameters are for atoms at rest. Velocities are for the γ ray of 89.4 keV. The coupling is eQVzz, for the excited level's tabulated quadrupole moment Q of +231 mb (Stone, IAEA, INDC(NDS)-0833, 2021).", "The isomer shift is against Ru metal, from the density at the nucleus by a straight line that is fitted to the measured shifts of 11 sites. Four of those are complex ions, which we calculated in salts of our own choice. We haven't compared this nucleus's calculated couplings with measured ones."], "caution": "The crystal's structure or ground state is in some doubt; see the notes after the results.", "values": {"sites": {"Ru": {"isomer_shift_mm_per_s": -0.03, "quadrupole_coupling_mm_per_s": -0.33, "Vzz_1e21_V_per_m2": -4.29, "asymmetry": 0.08, "Vzz_axis": "along b"}}}, "structure": {"cell": {"a": 3.465, "b": 4.221, "c": 10.377}, "sites": [["Sc", "1a", 0, 0, 0], ["Sc", "1b", 0, 0.5, 0.3241], ["Sc", "1c", 0.5, 0, 0.5329], ["Sc", "1d", 0.5, 0.5, 0.8103], ["Ru", "1a", 0, 0, 0.743], ["Ga", "1b", 0, 0.5, 0.5916], ["Ga", "1c", 0.5, 0, 0.244], ["Ga", "1d", 0.5, 0.5, 0.093]], "relaxed_in": "r²SCAN", "starting_structure": "a calculated one from the Alexandria database"}, "ground_state": {"method": "r²SCAN", "program": "dft", "energy_above_hull_meV_per_atom": 79, "magnetic_order": "none"}, "notes_on_the_results": {"notes": ["By Löwdin's projections, Ru's d orbitals hold 7.55 electrons, and dxy + dx²−y² − (dxz + dyz)/2 − dz² is +0.02, with z along the axis of Vzz. These counts move charge from anions to cations, so they compare only between sites with like neighbours, and to about 0.03 electron. A positive imbalance makes Vzz more positive, but uneven p orbitals, which aren't counted, often outweigh it.", "The remaining notes are on the crystal's structure and ground state.", "Another structure of this formula, one from Alexandria in space group P4/mmm, lies 68 meV per atom below the crystal."]}, "run_times": {"this_property": ["r²SCAN single point with electric field gradients, 2 runs (8 atoms): 12 s (1,232 k-points) and 57 s (2,652 k-points) on 16 vCPUs.", "r²SCAN single point (8 atoms, 560 k-points): 42 s on 4 vCPUs (Intel Xeon).", "Together these used 21 vCPU-minutes."]}}